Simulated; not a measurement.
{"formula": "MnGa2Se4", "space_group": "P-42m", "property": "effective masses", "method": {"name": "r²SCAN+rVV10 without spin–orbit coupling or phonons, as the bare bands' conductivity masses, averaged over each edge's carriers at 300 K", "program": "The DFT code and BoltzTraP2 26.3.1", "known_error": "We have no test on magnets, whose masses depend strongly on the functional."}, "notes": ["A carrier's mass is the harmonic mean over directions.", "The distance to the next band is the least at one k-point, among the states within 0.1 eV of the edge.", "The moments are held in their order, which a real crystal may have lost at 300 K. Another order, even of nearly the same energy, can halve or double a heavy mass.", "The remaining notes are on the crystal's structure and ground state.", "Without a U, the gap in r²SCAN+rVV10 of a compound with moments on an open d shell can be several times too narrow.", "r²SCAN+rVV10 can choose the wrong magnetic order, or give one to a crystal that really has none."], "caution": "The crystal's structure or ground state is in some doubt; see the notes after the results.", "values": {"electron_mass_mₑ": 0.22, "electron_masses_by_direction_mₑ": {"in the ab plane": 0.2, "along c": 0.26}, "electron_density_of_states_mass_mₑ": 0.21, "effective_density_of_conduction_states_at_300_K_per_cm3": 2.4e+18, "distance_to_the_next_conduction_band_of_its_spin_eV": 0.25, "hole_mass_mₑ": 0.78, "hole_masses_by_direction_mₑ": {"in the ab plane": 0.61, "along c": 1.7}, "hole_density_of_states_mass_mₑ": 2.4, "effective_density_of_valence_states_at_300_K_per_cm3": 9.5e+19, "distance_to_the_next_valence_band_of_its_spin_eV": 0.0}, "structure": {"cell": {"a": 5.443, "c": 5.796}, "sites": [["Mn", "1a", 0, 0, 0], ["Ga", "2f", 0.5, 0, 0.5], ["Se", "4n", 0.2687, 0.2687, 0.2469]], "relaxed_in": "r²SCAN+rVV10", "starting_structure": "a calculated one from the Alexandria database"}, "ground_state": {"method": "r²SCAN+rVV10", "program": "dft", "energy_above_hull_meV_per_atom": 11, "magnetic_order": "antiferromagnetic"}, "notes_on_the_results": {"notes": ["The magnetic cell is twice as large as the crystal's primitive cell. That folds the bands, so the next band can be the same one, brought from another wavevector.", "The remaining notes are on the crystal's structure and ground state.", "The crystal lies 11 meV per atom above another structure of this formula, a measured one (COD 7222755) in space group I-4."]}, "run_times": {"this_property": ["r²SCAN+rVV10 single point with band energies, 6 runs (14 atoms, 128 k-points, spin-polarised): from 18 s (bands at 26 k-points) to 1.7 min (bands at 320 k-points) on 16 vCPUs (AMD EPYC), summing to 6.5 min.", "BoltzTraP2, band interpolation and Boltzmann transport (14 atoms, 8 bands, 573 irreducible k-points): 10 s on 4 vCPUs (AMD EPYC).", "Together these used 1.7 vCPU-hours."]}}